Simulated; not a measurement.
{"formula": "Ba6InSi2", "space_group": "Immm", "property": "relaxed structure and formation energy", "method": {"name": "r²SCAN", "program": "dft", "known_error": "On alloys and other crystals with few anions or none in our tests, it missed measured formation enthalpies by 0.05 eV per atom and volumes by 1.5% on average. Its competing phases and elements may have used any of our builds. Put on one zero, their energies agreed within 0.13 meV per atom in nine of ten, but about one magnetic run in fifty ended in another state."}, "notes": ["A learned potential took the relaxation's first steps, and DFT finished it. No distortion of lower symmetry was looked for, except any that an order of spins or orbitals brings, so the crystal may be unstable against one.", "The hull is built from a list of measured and predicted phases of these elements, in the same method. Most of those were relaxed by a learned potential and then loosely by DFT, which in a few left the potential's cell as it was.", "A label such as Ba1 counts that element's sites, in the structure's order.", "The formation energy is relative to bcc Ba, tetragonal In and diamond Si.", "Our list of phases has no other structure of this formula, so none was compared."], "caution": "Some of these results are doubtful; see the notes after them.", "structure": {"cell": {"a": 11.251, "b": 11.533, "c": 11.845}, "sites": [["Ba", "8l", 0, 0.207, 0.2284], ["Ba", "8m", 0.3042, 0, 0.3246], ["Ba", "8n", 0.2886, 0.1787, 0], ["In", "2a", 0, 0, 0], ["In", "2c", 0.5, 0.5, 0], ["Si", "4g", 0, 0.3882, 0], ["Si", "4j", 0.5, 0, 0.1039]], "relaxed_in": "r²SCAN", "before_relaxation": {"source": "a calculated one from the Alexandria database", "space_group": "Immm", "cell": {"a": 11.303, "b": 11.477, "c": 11.881}, "sites": [["Ba", "8l", 0, 0.2073, 0.228], ["Ba", "8m", 0.3038, 0, 0.3206], ["Ba", "8n", 0.2868, 0.1816, 0], ["In", "2a", 0, 0, 0], ["In", "2c", 0.5, 0.5, 0], ["Si", "4g", 0, 0.3891, 0], ["Si", "4j", 0.5, 0, 0.1026]]}}, "values": {"formation_energy_eV_per_atom": -0.399, "energy_above_hull_meV_per_atom": 46, "cohesive_energy_eV_per_atom": 3.06, "band_gap_eV": 0.0, "states_at_fermi_level_per_eV_per_atom": 0.21, "unenhanced_sommerfeld_coefficient_mJ_per_K2_per_mol_of_atoms": 0.49, "density_g_per_cm3": 4.3, "volume_Å3_per_atom": 42.69, "magnetic_order": "antiferromagnetic", "kind_of_order_is_decided_in_this_method": true, "net_moment_μB_per_formula_unit": 0.0, "dimensions_of_bonding": 3, "is_polar": false, "nearest_neighbours_Å": {"Si–Si": 2.46, "Ba–Si": 3.29, "Ba–In": 3.61}, "neighbours": {"Ba1": "2 Si at 3.42 and 3.92 Å, 2 In at 3.61 and 4.01 Å and 8 Ba at 4.08 to 4.33 Å", "Ba2": "3 Si (2 at 3.29 and 1 at 3.42 Å), 1 In at 4.00 Å and 10 Ba at 4.08 to 4.41 Å", "Ba3": "3 Si (2 at 3.38 and 1 at 4.05 Å, the nearest two 43° apart), 2 In at 3.85 and 4.40 Å and 9 Ba at 4.12 to 4.38 Å", "In1": "8 Ba (4 at 3.61 and 4 at 3.85 Å) [cube]", "In2": "12 Ba (4 at 4.00, 4 at 4.01 and 4 at 4.40 Å) [icosahedron]", "Si1 and Si2": "1 Si at 2.46 to 2.58 Å and 8 Ba (6 at 3.29 to 3.42 and 2 at 3.92 to 4.05 Å)"}, "lowest_mixture_of_other_formulas": [{"formula": "Ba2Si", "space_group": "Pnma", "share_of_atoms": 0.667, "formation_energy_eV_per_atom": -0.448, "structure_is_from": "the Materials Project"}, {"formula": "Ba28In11", "space_group": "Imm2", "share_of_atoms": 0.255, "formation_energy_eV_per_atom": -0.395, "structure_is_by_analogy": true}, {"formula": "BaIn", "space_group": "Cmcm", "share_of_atoms": 0.078, "formation_energy_eV_per_atom": -0.579, "structure_is_from": "the Materials Project"}], "energy_above_that_mixture_meV_per_atom": 46}, "notes_on_the_results": {"notes": ["The states at the Fermi level are averaged over about 0.1 eV. Its bands overlap so little that this average may be what gives it most of them, so they and the Sommerfeld coefficient are only rough.", "DFT often gives a metal weak moments that the real one lacks, so this one's may not be real.", "In its magnetic order, a distortion strains the crystal by up to 0.3% and shifts atoms by up to 0.05 Å, which is averaged out in the structure that is given.", "Any gap is under 0.05 eV, as the valence and conduction bands touch or nearly do. They are at most 0.03 eV apart."]}, "run_times": {"relaxation_and_ground_state": ["The learned potential PET-MAD, first guess at the structure, which DFT may not use (18 atoms): 10 s on 4 vCPUs (AMD EPYC).", "r²SCAN single point (18 atoms, 16 k-points, spin-polarised): 25 s on 4 vCPUs (AMD EPYC).", "r²SCAN single point, 10 runs (light settings): from 9 s (18 atoms, 72 k-points) to 59 s (36 atoms, 32 k-points, spin-polarised) on 16 vCPUs, summing to 5.7 min.", "r²SCAN relaxation, 5 runs (spin-polarised): from 29 s (18 atoms, 108 k-points, 2 steps) to 4.1 min (36 atoms, 30 k-points, 5 steps) on 16 vCPUs (AMD EPYC), summing to 8.2 min.", "r²SCAN single point with band energies, 2 runs (36 atoms, 60 k-points, spin-polarised): 3.9 min (bands at 43 k-points) and 6.6 min (bands at 15 k-points) on 16 vCPUs.", "Together these used 6.5 vCPU-hours."]}}